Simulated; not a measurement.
{"formula": "VFeNi2", "space_group": "P4/mmm", "property": "plasma frequency and Fermi velocity", "method": {"name": "r²SCAN", "program": "The DFT code and BoltzTraP2 26.3.1", "known_error": "In our tests on 28 metals, its plasma frequencies missed the measured ones by 13% in the median and were mostly too high, most of all in the magnets Fe and FeSn, at 1.7 and 2.6 times the measured."}, "notes": ["BoltzTraP2 interpolated the bands from 392 irreducible k-points. The sums over the Fermi surface are at 300 K, without spin–orbit coupling. The plasma frequency is Drude's, unscreened. All electrons are taken to have one mean free path λ, which isn't calculated. Correlations that make electrons heavier are left out.", "These are the figures of the magnetic order that is given, and can change much with that order.", "The remaining notes are on the crystal's structure and ground state.", "r²SCAN puts the magnetic metals Cr, Fe and Co too low in energy beside many of their compounds, so one that has been made can seem unstable, most of all where that element is among its competing phases.", "r²SCAN can give a metal moments that are too large, or that the real one lacks, and can choose the wrong order."], "structure": {"cell": {"a": 3.521, "c": 3.659}, "sites": [["V", "1a", 0, 0, 0], ["Fe", "1c", 0.5, 0.5, 0], ["Ni", "2e", 0, 0.5, 0.5]], "relaxed_in": "r²SCAN", "starting_structure": "a calculated one from the Alexandria database"}, "values": {"plasma_frequency_eV": 3.21, "rms_fermi_velocity_1e5_m_per_s": 2.53, "resistivity_times_mean_free_path_1e-16_ohm_m2": 15.7, "lowest_plasma_frequency_eV": 3.04, "highest_plasma_frequency_eV": 3.54, "resistivity_times_mean_free_path_along_best_axis_1e-16_ohm_m2": 13.7, "resistivity_times_mean_free_path_along_worst_axis_1e-16_ohm_m2": 17.0, "spin_polarisation_of_current_percent": -26}, "ground_state": {"method": "r²SCAN", "program": "dft", "energy_above_hull_meV_per_atom": 38, "magnetic_order": "ferrimagnetic"}, "notes_on_the_results": {"notes": ["The plasma frequency is 3.04 eV in the ab plane and 3.54 along c, with a root mean square of 3.21.", "The resistivity times λ is 17.0 × 10⁻¹⁶ Ω m² in the ab plane and 13.7 along c, with a harmonic mean of 15.7.", "The mean plasma frequency is 1.96 eV for the majority spin and 2.55 eV for the minority spin, which add in squares. In these sums the two spins have 0.03 and 0.67 states per eV and atom, with root-mean-square velocities of 7.55 and 2.05 × 10⁵ m/s. With one relaxation time, the current's spin polarisation is 26%, in favour of the minority spin."]}, "run_times": {"this_property": ["r²SCAN single point with band energies (4 atoms, 4,608 k-points, bands at 164 k-points, spin-polarised): 30 s on 4 vCPUs (AMD EPYC).", "r²SCAN single point with band energies, 2 runs (4 atoms, 4,608 k-points, spin-polarised): 13 s (bands at 392 k-points) and 15 s (bands at 320 k-points) on 16 vCPUs (AMD EPYC).", "BoltzTraP2, band interpolation and Boltzmann transport, 2 runs (4 atoms, 11 bands): 15 s (164 irreducible k-points) and 18 s (392 irreducible k-points) on 4 vCPUs (AMD EPYC).", "Together these used 12 vCPU-minutes."]}}